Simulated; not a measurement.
{"formula": "CsNdSnS4", "space_group": "P2_1/m", "property": "relaxed structure and formation energy", "method": {"name": "r²SCAN+rVV10", "program": "our DFT code"}, "notes": ["A learned potential took the relaxation's first steps, and DFT finished it. No distortion of lower symmetry was looked for, except any that an order of spins or orbitals brings, so the crystal may be unstable against one.", "The values with spin–orbit coupling rest on a further run, with no atom moved. All the others leave it out.", "The hull is built from a list of measured and predicted phases of these elements, in the same method. Most of those were relaxed by a learned potential and then loosely by DFT, which in a few left the potential's cell as it was.", "A label such as S1 counts that element's sites, in the structure's order.", "Our list of phases has no other structure of this formula, so none was compared.", "Nd is calculated as trivalent, with its 4f electrons held in the core, so their moment and levels are left out. Its PAW file is pslibrary's, regenerated with an added f projector that was set by agreement with VASP.", "Holding 4f in the core leaves false steps in formation energy from one lanthanide to the next. The energy above the hull mostly cancels these steps. A frozen 4f shell overstates the lanthanides' contraction. In our r²SCAN tests against measured cells, insulators' volumes were typically 2% too large with Pr or Nd and 1 to 2% too small with Dy to Tm, against 0.5% too large with Y, La or Lu.", "The gap in r²SCAN+rVV10 is usually too narrow, but the 4f levels that are left out, above all Pr's and Tb's, can really lie inside a wide gap, and make the real one narrower still.", "Its values with spin–orbit coupling are our DFT code's without it, plus the changes that VASP finds in r²SCAN, since our DFT code can't add it with our PAW files that hold 4f electrons in the core."], "structure": {"cell": {"a": 6.79, "b": 6.892, "c": 9.444, "beta": 108.64}, "sites": [["Cs", "2e", 0.246, 0.25, 0.4425], ["Nd", "2e", 0.2765, 0.25, 0.9494], ["Sn", "2e", 0.7264, 0.25, 0.8309], ["S", "2e", 0.9304, 0.25, 0.6708], ["S", "2e", 0.9516, 0.25, 0.0819], ["S", "4f", 0.4833, 0.5119, 0.7998]], "relaxed_in": "r²SCAN+rVV10", "before_relaxation": {"source": "a calculated one from the Alexandria database", "space_group": "P2_1/m", "cell": {"a": 6.913, "b": 7.042, "c": 9.643, "beta": 107.86}, "sites": [["Cs", "2e", 0.2347, 0.25, 0.4398], ["Nd", "2e", 0.2827, 0.25, 0.9512], ["Sn", "2e", 0.7366, 0.25, 0.8381], ["S", "2e", 0.9432, 0.25, 0.6812], ["S", "2e", 0.9618, 0.25, 0.0817], ["S", "4f", 0.4935, 0.5078, 0.8064]]}}, "values": {"formation_energy_eV_per_atom": -1.463, "energy_above_hull_meV_per_atom": 26, "band_gap_eV": 2.43, "gap_is_direct": false, "least_direct_gap_eV": 2.53, "density_g_per_cm3": 4.16, "volume_Å3_per_atom": 29.92, "magnetic_order_without_4f_moments": "none", "formation_energy_with_spin_orbit_eV_per_atom": -1.459, "band_gap_with_spin_orbit_eV": 2.43, "least_direct_gap_with_spin_orbit_eV": 2.52, "dimensions_of_bonding": 3, "is_polar": false, "nearest_neighbours_Å": {"Sn–S": 2.35, "Nd–S": 2.86, "Cs–S": 3.35}, "neighbours": {"Cs": "8 S at 3.35 to 3.74 Å [1 more S at 4.45 Å]", "Nd": "8 S (1 at 2.86, 5 at 2.91 and 2 at 3.75 Å) and 2 Sn at 3.54 and 3.57 Å [1 more S at 4.35 Å]", "Sn": "4 S (1 at 2.35, 1 at 2.38 and 2 at 2.40 Å) [SnS₄ tetrahedron, angles 98 to 116°]", "S1": "1 Sn at 2.35 Å, 1 Nd at 2.91 Å and 3 Cs (1 at 3.49 and 2 at 3.69 Å)", "S2": "1 Sn at 2.38 Å, 3 Nd (1 at 2.86 and 2 at 3.75 Å) and 1 Cs at 3.35 Å", "S3": "1 Sn at 2.40 Å, 2 Nd at 2.91 Å and 2 Cs at 3.71 and 3.74 Å"}, "lowest_mixture_of_other_formulas": [{"formula": "Nd2SnS5", "space_group": "Pbam", "share_of_atoms": 0.571, "formation_energy_eV_per_atom": -1.736, "structure_is_from": "the Materials Project"}, {"formula": "Cs2SnS3", "space_group": "C2/m", "share_of_atoms": 0.429, "formation_energy_eV_per_atom": -1.16, "structure_is_by_analogy": true}], "energy_above_that_mixture_meV_per_atom": 26}, "notes_on_the_results": {"notes": ["Through its 8 S, Nd shares edges with 4 Nd and 4 Sn, and corners with 2 Nd. Through its 4 S, Sn shares edges with 4 Nd. That count leaves out Cs.", "The formation energy is relative to bcc Cs, double hcp Nd, grey Sn and orthorhombic S₈.", "No moments survive from a start with parallel spins.", "The band gap is indirect, from Γ to the zone-boundary point k = (0.5, 0, 0). The least direct gap lies at a point near k = (0.45, 0, −0.19). Here k is in the reciprocal axes of the conventional cell.", "In VASP's r²SCAN, the gap with spin–orbit coupling is 2.45 eV, against 2.45 eV without it."], "on_the_method": {"known_error": "On compounds with a large volume per atom in our tests, it missed measured formation enthalpies by 0.06 eV per atom and volumes by 1.7% on average. Its competing phases and elements may have used any of our builds. Put on one zero, their energies agreed within 0.13 meV per atom in nine of ten, but about one magnetic run in fifty ended in another state."}}, "run_times": {"relaxation_and_ground_state": ["The learned potential PET-OMat, first guess at the structure, which DFT may not use (14 atoms): 8 s on 4 vCPUs (Intel Xeon).", "Our DFT code, r²SCAN+rVV10 single point (14 atoms, 24 k-points, spin-polarised): 30 s on 4 vCPUs (Intel Xeon).", "Our DFT code, r²SCAN+rVV10 single point (14 atoms, 96 k-points): 13 s on 16 vCPUs (Intel Xeon).", "Our DFT code, r²SCAN+rVV10 relaxation (14 atoms, 24 k-points, 7 steps): 20 s on 16 vCPUs (Intel Xeon).", "Our DFT code, r²SCAN+rVV10 single point with band energies, 3 runs (14 atoms, 24 k-points): from 6 s (bands at 37 k-points) to 12 s (bands at 20 k-points) on 16 vCPUs (Intel Xeon), summing to 27 s.", "Our DFT code, r²SCAN+rVV10 single point with band energies (14 atoms, 24 k-points, bands at 10 k-points): 24 s on 4 vCPUs (Intel Xeon)."]}}